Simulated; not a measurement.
{"formula": "KSrPuF6", "space_group": "P-31c", "property": "core-level binding energy in X-ray photoemission", "of": {"line": "Sr 3d5/2"}, "method": {"name": "HSE06 without the valence electrons' spin–orbit coupling, with a core electron taken out of one atom in a supercell of 54 atoms, and the valence electrons relaxed (ΔSCF)", "program": "dft", "known_error": "In our tests without moments, this calculation in HSE06 put 15 measured lines of elements past Ti too low by 0.4 to 2.8 eV, so only differences between one element's crystals should be set against measurements."}, "notes": ["The spins were started in the crystal's ferromagnetic order.", "Counted from the valence band's top, an energy tells as much of that top as of the atom's charge, and a spectrum that is counted from the Fermi level would lie higher.", "The energies are the calculation's own, with no measured line to set their scale. In the supercell, the DFT code's search for a lower state of the electrons was off. Satellites, vibrations and surfaces are left out.", "The remaining notes are on the crystal's structure and ground state.", "A partly filled 5f shell has several states in r²SCAN, and a calculation can end in one that is up to 0.1 eV per atom above the lowest, with another gap and another ranking of the magnetic orders.", "r²SCAN puts the filled 5f levels of plutonium too high and the empty ones too low, so the real gap may be much wider than r²SCAN's, as it was by 1.5 to 2 eV in our tests of three dioxides.", "With spin–orbit coupling a gap in r²SCAN is usually too narrow, so it needn't be nearer the real one than the gap without.", "r²SCAN can choose the wrong magnetic order, or give one to a crystal that really has none."], "caution": "The crystal's structure or ground state is in some doubt; see the notes after the results.", "structure": {"cell": {"a": 6.514, "c": 9.605}, "sites": [["K", "2b", 0, 0, 0], ["Sr", "2c", "1/3", "2/3", 0.25], ["Pu", "2d", "2/3", "1/3", 0.25], ["F", "12i", 0.0143, 0.3675, 0.6355]], "relaxed_in": "r²SCAN", "starting_structure": "a calculated one from the Alexandria database"}, "values": {"binding_energy_from_the_valence_band_top_eV": 132.41, "counted_from": "the valence band's top"}, "ground_state": {"method": "r²SCAN", "program": "dft", "energy_above_hull_meV_per_atom": 154, "magnetic_order": "ferromagnetic", "kind_of_order_is_decided_in_this_method": false}, "notes_on_the_results": {"notes": ["The same calculation in plain r²SCAN gives 135.16 eV. Part of that difference is the core's own, and alike in all of the element's crystals.", "The hole leaves the supercell charged. The DFT code adds 0.95 eV for its periodic images, with the electrons' permittivity of 2.0 to 2.2 that it gives in PBEsol+U.", "The remaining notes are on the crystal's structure and ground state.", "The ground state's moments on plutonium are the spins alone, without the orbital moments that spin–orbit coupling brings. The real moments on plutonium, and their order, may be quite different, or they may vanish.", "The magnetic order is undecided, since the lowest states are too close to rank with confidence.", "A distortion to a lower symmetry strains the crystal by up to 0.5% and shifts atoms by up to 0.02 Å, which is averaged out in the structure that is given."]}, "run_times": {"this_property": ["HSE06 single point (18 atoms, 24 k-points, spin-polarised): 5.5 min on 16 vCPUs (Intel Xeon).", "PBEsol+U DFPT permittivity and Born charges with their ground state (18 atoms, 63 k-points, spin-polarised): 3.4 min on 16 vCPUs (AMD EPYC).", "pydefect, image-charge correction: 2 s on 4 vCPUs (Intel Xeon).", "HSE06 ΔSCF core-level binding energy from a ground state and a core-hole run (54 atoms, 8 k-points, spin-polarised): 93 min on 32 vCPUs (Intel Xeon).", "r²SCAN single point (18 atoms, 24 k-points, spin-polarised): 56 s on 4 vCPUs (Intel Xeon).", "r²SCAN ΔSCF core-level binding energy from a ground state and a core-hole run (54 atoms, 8 k-points, spin-polarised): 2.4 min on 16 vCPUs (AMD EPYC).", "Together these used 53 vCPU-hours."]}}